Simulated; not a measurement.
{"formula": "K2CdZnAs2", "space_group": "Ibam", "property": "band gap", "method": {"name": "HSE06, without phonons or spin–orbit coupling, but for the values that name the coupling", "program": "dft", "known_error": "In our tests on 150 semiconductors to which it gave 1 to 4 eV, HSE06 missed the measured gap by 0.3 eV on average, and was up to about 1 eV too narrow in ionic ones."}, "notes": ["In our tests on 16 gaps under 4 eV, HSE06 with the coupling was 0.2 eV narrower than measured on average, and it can be 1 eV narrower in an ionic crystal.", "Coordinates of k are in the reciprocal axes of the conventional cell."], "structure": {"cell": {"a": 6.263, "b": 15.532, "c": 6.245}, "sites": [["K", "8j", 0.2435, 0.1747, 0], ["Cd", "4a", 0, 0, 0.25], ["Zn", "4b", 0.5, 0, 0.25], ["As", "8j", 0.2287, 0.4011, 0]], "relaxed_in": "r²SCAN+rVV10", "starting_structure": "a calculated one from the Alexandria database"}, "values": {"band_gap_eV": 1.08, "gap_type": "indirect, but nearly direct", "valence_top_at": "zone-boundary point k = (0, 1, 0)", "conduction_bottom_at": "Γ", "least_direct_gap_eV": 1.1, "least_direct_gap_at": "Γ", "band_gap_with_spin_orbit_eV": 1.02}, "ground_state": {"method": "r²SCAN+rVV10", "program": "dft", "energy_above_hull_meV_per_atom": 23, "band_gap_eV": 0.68, "magnetic_order": "none"}, "notes_on_the_results": {"notes": ["The gap with spin–orbit coupling is HSE06's, less the 0.06 eV that the coupling takes from the gap in r²SCAN on this structure."]}, "run_times": {"this_property": ["HSE06 single point (12 atoms, 64 k-points): 30 s on 16 vCPUs (Intel Xeon).", "r²SCAN single point, 2 runs (12 atoms): 12 s (32 k-points) and 22 s (120 k-points) on 4 vCPUs (Intel Xeon).", "r²SCAN single point with band energies (12 atoms, 75 k-points, bands at 93 k-points): 10 s on 16 vCPUs (Intel Xeon).", "r²SCAN single point with band energies (12 atoms, 75 k-points, bands at 8 k-points): 23 s on 4 vCPUs (Intel Xeon).", "r²SCAN+SOC single point with band energies (12 atoms, 72 k-points, with a search for the band edges over many further k-points): 17 s on 16 vCPUs (Intel Xeon).", "Together these used 19 vCPU-minutes.", "Of these, the runs added for a study of the band edges with spin–orbit coupling (methods run: r²SCAN, r²SCAN+SOC) used 11 vCPU-minutes.", "A calculation may also rest on runs that weren't added for it."]}}